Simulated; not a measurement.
{"formula": "VRh2Cu", "space_group": "Fm-3m", "property": "plasma frequency and Fermi velocity", "method": {"name": "r²SCAN", "program": "The DFT code and BoltzTraP2 26.3.1", "known_error": "In our tests on 28 metals, its plasma frequencies missed the measured ones by 13% in the median and were mostly too high, most of all in the magnets Fe and FeSn, at 1.7 and 2.6 times the measured."}, "notes": ["BoltzTraP2 interpolated the bands from 145 irreducible k-points. The sums over the Fermi surface are at 300 K, without spin–orbit coupling. The plasma frequency is Drude's, unscreened. All electrons are taken to have one mean free path λ, which isn't calculated. Correlations that make electrons heavier are left out."], "structure": {"cell": {"a": 5.918}, "sites": [["V", "4a", 0, 0, 0], ["Rh", "8c", 0.25, 0.25, 0.25], ["Cu", "4b", 0.5, 0.5, 0.5]], "relaxed_in": "r²SCAN", "starting_structure": "a calculated one from the Alexandria database"}, "values": {"plasma_frequency_eV": 2.71, "rms_fermi_velocity_1e5_m_per_s": 3.89, "resistivity_times_mean_free_path_1e-16_ohm_m2": 29.6}, "ground_state": {"method": "r²SCAN", "program": "dft", "energy_above_hull_meV_per_atom": 6, "magnetic_order": "none"}, "notes_on_the_results": {"notes": ["On their own k-mesh, these sums have 0.24 states per eV and atom at the Fermi level.", "The remaining notes are on the crystal's structure and ground state.", "The crystal lies 6 meV per atom above another structure of this formula, one from Alexandria in space group Pmmn."]}, "run_times": {"this_property": ["r²SCAN single point with band energies, 3 runs (4 atoms, 1,024 k-points): from 5 s (bands at 56 k-points) to 9 s (bands at 320 k-points) on 4 vCPUs (AMD EPYC), summing to 21 s.", "BoltzTraP2, band interpolation and Boltzmann transport, 2 runs (4 atoms, 6 bands): 6 s (56 irreducible k-points) and 7 s (145 irreducible k-points) on 4 vCPUs (Intel Xeon).", "Together these used 2.3 vCPU-minutes."]}}